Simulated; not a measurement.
{"formula": "KAg3ZrS4", "space_group": "P-43m", "property": "effective masses", "method": {"name": "r²SCAN+rVV10 without spin–orbit coupling or phonons, as the bare bands' conductivity masses, averaged over each edge's carriers at 300 K", "program": "The DFT code and BoltzTraP2 26.3.1", "known_error": "In our tests against HSE06 with spin–orbit coupling, r²SCAN's mean masses were 8% off for the electrons of 12 semiconductors and 13% off for the holes of nine, which were mostly too light."}, "notes": ["The distance to the next band is the least at one k-point, among the states within 0.1 eV of the edge.", "Spin–orbit coupling splits a degenerate valence top, and in our tests on nine cubic crystals made the holes' density-of-states mass 1.8 times lighter.", "The remaining notes are on the crystal's structure and ground state.", "r²SCAN+rVV10 puts Cu's and Ag's filled d levels too high, so such a compound's gap is typically 0.6 to 1.1 eV too narrow, and can close."], "values": {"electron_mass_mₑ": 0.36, "electron_density_of_states_mass_mₑ": 0.35, "effective_density_of_conduction_states_at_300_K_per_cm3": 5.1e+18, "conduction_bottom_at": "Γ", "distance_to_the_next_conduction_band_eV": 1.17, "hole_mass_mₑ": 0.91, "hole_density_of_states_mass_mₑ": 2.2, "effective_density_of_valence_states_at_300_K_per_cm3": 8.2e+19, "valence_top_at": "R", "distance_to_the_next_valence_band_eV": 0.0}, "structure": {"cell": {"a": 6.224}, "sites": [["K", "1a", 0, 0, 0], ["Ag", "3c", 0, 0.5, 0.5], ["Zr", "1b", 0.5, 0.5, 0.5], ["S", "4e", 0.2764, 0.2764, 0.2764]], "relaxed_in": "r²SCAN+rVV10", "starting_structure": "a calculated one from the Open Quantum Materials Database"}, "ground_state": {"method": "r²SCAN+rVV10", "program": "dft", "energy_above_hull_meV_per_atom": 75, "magnetic_order": "none"}, "notes_on_the_results": {"notes": ["Three bands meet at the valence top, to within 5 meV."]}, "run_times": {"this_property": ["r²SCAN+rVV10 single point with band energies, 2 runs (9 atoms, 54 k-points): 18 s (bands at 19 k-points) and 38 s (bands at 63 k-points) on 4 vCPUs (Intel Xeon).", "r²SCAN+rVV10 single point with band energies, 4 runs (9 atoms, 54 k-points): from 10 s (bands at 118 k-points) to 37 s (bands at 320 k-points) on 16 vCPUs, summing to 81 s.", "BoltzTraP2, band interpolation and Boltzmann transport (9 atoms, 4 bands, 247 irreducible k-points): 9 s on 4 vCPUs (AMD EPYC).", "Together these used 26 vCPU-minutes."]}}